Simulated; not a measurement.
{"formula": "Nb2CoPd", "space_group": "P4/mmm", "property": "optical response and colour of a metal", "method": {"name": "r²SCAN", "program": "dft", "known_error": "In our tests on 21 metals, its reflectance near 633 nm missed the measured one by 4 percentage points in the median, but by 19 to 28 in copper, TiN and AuAl₂, and in an earlier test by 38 in VN."}, "notes": ["The spectrum is that of independent particles, without local fields or spin–orbit coupling. The free electrons' damping isn't calculated, but taken as 0.1 eV. The transitions between bands are smeared by 0.1 eV, and their lifetimes, which would smooth peaks and dips, are left out.", "A reflectance is a flat surface's at normal incidence, and the colour is that of its mirror reflection in daylight. They and ε are means over polarisations. The film is free-standing and has that mean ε, and the sunlight is AM1.5G. The sphere is far smaller than the wavelength, and a value for a range is a mean over photon energy.", "These are the figures of the magnetic order that is given, and can change much with that order. The plasma energy and colour can be far off if the moments are false.", "The lowest plasmon is taken as the first energy at which ε₁ rises through zero with an ε₂ under 2, or under 5 if that zero is sharp. The strongest peak of energy loss can lie far higher. Over 8 eV ε₁ often grazes zero, so the plasmon can be many eV wide, and another zero could have counted. Its energy hasn't been tested against measurement.", "The remaining notes are on the crystal's structure and ground state.", "r²SCAN puts the magnetic metals Cr, Fe and Co too low in energy beside many of their compounds, so one that has been made can seem unstable, most of all where that element is among its competing phases.", "r²SCAN can give a metal moments that are too large, or that the real one lacks, and can choose the wrong order."], "structure": {"cell": {"a": 2.815, "c": 7.69}, "sites": [["Nb", "2g", 0, 0, 0.2301], ["Co", "1c", 0.5, 0.5, 0], ["Pd", "1d", 0.5, 0.5, 0.5]], "relaxed_in": "r²SCAN", "starting_structure": "a calculated one from the Alexandria database"}, "values": {"unscreened_plasma_energy_of_free_electrons_eV": 5.37, "least_unscreened_plasma_energy_over_polarisations_eV": 4.58, "polarisation_of_plasmon_and_onset": "across c", "lowest_plasmon_eV": 13.27, "interband_onset_eV": null, "reflectance_percent": {"450 nm": 55, "550 nm": 61, "633 nm": 65, "650 nm": 65}, "permittivity_at_633_nm": {"ε1": -8.4, "ε2": 27}, "interband_ε2": {"0.5 eV": 65, "0.75 eV": 47, "1 eV": 43, "1.25 eV": 45, "1.5 eV": 40, "2 eV": 26, "3 eV": 17, "5 eV": 12}, "plasmonic_quality_−ε1/ε2_at_633_nm": 0.31, "colour_CIELAB": {"L*": 82, "a*": 1, "b*": 5, "C*": 5}, "sunlight_absorbed_by_an_opaque_piece_percent": 35, "daylight_through_a_10_nm_film_percent": 18, "width_of_hyperbolic_range_eV": 0.0, "absorption_of_a_small_sphere_in_water_um2_per_um3": {"400 to 700 nm": 13, "700 to 1350 nm": 3.4}, "mean_interband_ε2_from_800_to_2500_nm": 46}, "ground_state": {"method": "r²SCAN", "program": "dft", "energy_above_hull_meV_per_atom": 35, "magnetic_order": "antiferromagnetic"}, "notes_on_the_results": {"notes": ["The free electrons' plasma energy is 5.37 eV (5.7 across c and 4.6 along c). The plasmon is given for light polarised across c, where the crystal conducts best. With the transitions between bands, the lowest plasmon lies at 13.27 eV, where that polarisation's ε₁ rises through zero and ε₂, with the free electrons' part, is 1.7.", "For light polarised across c, the ε₂ of the transitions between bands is already over 1 at 0.3 eV, the lowest energy that is looked at, so no onset is given. A clear window, in which it stays under 1 just above the plasmon, is looked for only where the plasmon lies under 5 eV.", "The absorption of a small sphere of it in water has no strong, clear peak between 0.5 and 5 eV, but rises to 43 μm² per μm³ by 5 eV. The sphere's plasmon needs ε₁ near −3.5 and a small ε₂.", "From 3.61 eV to 4.36 eV, ε₁ is negative for one polarisation and positive for another, and that is the widest of several such stretches. But to count as hyperbolic it has to be larger in size than ε₂ in both, and no such range is 0.05 eV wide. Within that stretch it comes nearest at 4.00 eV, where ε is −4.8 + 17i across c and 3.2 + 14i along c."]}, "run_times": {"this_property": ["r²SCAN single point with independent-particle optics (8 atoms, 2,304 k-points, 1,152-point k-mesh for the optics, 142 bands, k·p interpolation between the k-points, spin-polarised): 80 s on 16 vCPUs (AMD EPYC)."]}}